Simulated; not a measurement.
{"formula": "C16H9CrMnO7", "space_group": "P-1", "property": "orbital make-up of the electronic states", "method": {"name": "r²SCAN+rVV10, with Löwdin's projections of the states", "program": "our DFT code", "known_error": "In our tests on 61 crystals, our DFT code and VASP agreed within 0.05 eV on a centre and 1 point on a share nine times in ten, but another choice of orbitals often changes a share by 10 to 60% of itself, and typically moves a centre by 0.1 eV, or by 0.3 for an early metal's d and 0.7 for a metal's p."}, "notes": ["Our DFT code projects the states on free atoms' orbitals, made orthogonal by Löwdin's method, and our own script averages over energy, so counts and shares are approximate.", "A shell's centre is the mean energy of the middle 80% of its filled states, over all its element's atoms, and its marks are the means around their 10% and 90% points. Its count includes its share of the bonds, so a formally empty shell has one too.", "Energies are from the valence-band top, and states are counted down to −12 eV. A shell may have gaps between its marks, so its centre is a mean and needn't be a level. Weight in a distant band can pull a mark far out, and the centre too.", "The shares of the highest filled and the lowest empty state are means over any states that are degenerate with them. Those within 0.3 eV can differ, since a flatter band nearby can outweigh that state.", "The rest of the states lies in shells that aren't named, such as most elements' outer s, or in no orbital, as between the atoms. Most metals' empty p shells aren't projected on, so their neighbours' counts and shares take in part of that weight.", "The remaining notes are on the crystal's structure and ground state.", "In a crystal of molecules, the gap in r²SCAN+rVV10 was typically 35 to 45% narrower than by G₀W₀ in our tests."], "caution": "Some of these results are doubtful; see the notes after them.", "structure": {"cell": {"a": 6.89, "b": 10.854, "c": 11.102, "alpha": 112.94, "beta": 95.91, "gamma": 93.85}, "sites": [["Cr", "2i", 0.1324, 0.2591, 0.2231], ["Mn", "2i", 0.3528, 0.2311, 0.7557], ["H", "2i", 0.0431, 0.399, 0.0426], ["H", "2i", 0.0675, 0.1652, 0.8715], ["H", "2i", 0.1103, 0.5501, 0.281], ["H", "2i", 0.1586, 0.977, 0.6574], ["H", "2i", 0.3663, 0.5074, 0.4293], ["H", "2i", 0.419, 0.9532, 0.6583], ["H", "2i", 0.4879, 0.0865, 0.8949], ["H", "2i", 0.4427, 0.6889, 0.6624], ["H", "2i", 0.4901, 0.1604, 0.1012], ["C", "2i", 0.0164, 0.6845, 0.6432], ["C", "2i", 0.0796, 0.841, 0.8935], ["C", "2i", 0.1047, 0.1967, 0.6621], ["C", "2i", 0.1598, 0.3828, 0.1059], ["C", "2i", 0.1757, 0.1149, 0.2627], ["C", "2i", 0.1975, 0.4681, 0.2402], ["C", "2i", 0.2223, 0.1824, 0.9103], ["C", "2i", 0.2693, 0.2715, 0.0511], ["C", "2i", 0.3078, 0.012, 0.7067], ["C", "2i", 0.3264, 0.4058, 0.8354], ["C", "2i", 0.3442, 0.4439, 0.3249], ["C", "2i", 0.346, 0.088, 0.8433], ["C", "2i", 0.388, 0.7379, 0.1744], ["C", "2i", 0.4121, 0.2479, 0.1374], ["C", "2i", 0.4506, 0.3341, 0.2732], ["C", "2i", 0.4425, 0.2294, 0.61], ["O", "2i", 0.0433, 0.8236, 0.4031], ["O", "2i", 0.1089, 0.6481, 0.5568], ["O", "2i", 0.2023, 0.0223, 0.2875], ["O", "2i", 0.2108, 0.9057, 0.9725], ["O", "2i", 0.2221, 0.715, 0.1396], ["O", "2i", 0.3037, 0.5174, 0.8883], ["O", "2i", 0.497, 0.7666, 0.4813]], "relaxed_in": "r²SCAN+rVV10", "starting_structure": "a measured one from the Crystallography Open Database"}, "values": {"filled_shells": {"Cr 3d": {"electrons_per_atom": 5.2, "centre_eV": -1.38, "lower_mark_eV": -5.8, "upper_mark_eV": -0.1}, "Mn 3d": {"electrons_per_atom": 6.0, "centre_eV": -2.27, "lower_mark_eV": -6.7, "upper_mark_eV": -1.0}, "H 1s": {"electrons_per_atom": 0.7, "centre_eV": -6.65, "lower_mark_eV": -10.5, "upper_mark_eV": -3.9}, "C 2p": {"electrons_per_atom": 2.6, "centre_eV": -5.74, "lower_mark_eV": -9.2, "upper_mark_eV": -2.3}, "O 2p": {"electrons_per_atom": 4.4, "centre_eV": -6.46, "lower_mark_eV": -9.1, "upper_mark_eV": -3.4}}, "shares_within_0.3_eV_of_the_valence_band_top_percent": {"Cr 3d": 58, "C 2p": 21, "O 2p": 18, "Mn 3d": 1, "the rest": 2}, "shares_within_0.3_eV_of_the_conduction_band_bottom_percent": {"C 2p": 63, "Mn 3d": 15, "O 2p": 11, "Cr 3d": 3, "the rest": 7}, "shares_of_the_highest_filled_state_percent": {"Cr 3d": 54, "C 2p": 24, "O 2p": 17, "Mn 3d": 3, "the rest": 2}, "shares_of_the_lowest_empty_state_percent": {"C 2p": 65, "Mn 3d": 14, "O 2p": 11, "Cr 3d": 2, "the rest": 7}}, "ground_state": {"method": "r²SCAN+rVV10", "program": "our DFT code", "energy_above_hull_meV_per_atom": 384, "magnetic_order": "none"}, "notes_on_the_results": {"notes": ["What a shell has below the lowest energy that is counted, as in the 2s bands of N, O and F, is left out, so its count can be short. That limit may run through a band here, so the marks and centres of H 1s may depend on it.", "The remaining notes are on the crystal's structure and ground state.", "Its volume ends 5% smaller than in the measured structure from which it began. The calculation leaves out thermal and zero-point expansion."]}, "run_times": {"this_property": ["Our DFT code, r²SCAN+rVV10 single point with density of states (68 atoms, 36 k-points, 288-point k-mesh for the density of states): 6.4 min on 16 vCPUs (Intel Xeon)."]}}